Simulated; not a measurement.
{"formula": "CsMgAsO4·6H2O", "space_group": "F-43m", "property": "Seebeck coefficient against doping and temperature", "of": {"carriers": "electrons"}, "method": {"name": "Boltzmann equation at a constant relaxation time, on HSE06's bands with spin–orbit coupling, as our own script fitted them to its levels and r²SCAN's", "program": "The DFT code and BoltzTraP2 26.3.1", "known_error": "In our only tests with gaps over 1 eV in r²SCAN, on three oxides and TiCoSb, whose gaps reach 2.2 eV, it fell short of all 14 measured coefficients, typically by a third."}, "notes": ["BoltzTraP2 interpolated the bands from 28 k-points that symmetry leaves distinct, and misses further points near the edges by about 1 meV.", "Each mass is that of one parabolic band with as many electrons and the same conductivity or Seebeck coefficient.", "While one sign of carrier conducts, the coefficient depends on how the relaxation time changes with energy, and not on its length. The second set of values has scattering in proportion to the density of states, which in doped crystals missed measurements by more, nearly always falling short, and sometimes had the wrong sign.", "The highest power factor is sought among the dopings of 10¹⁷ to 10²¹ per cm³ that give the coefficient the carriers' own sign, and leave the Fermi level within 0.5 eV of the gap.", "Doping only moves the Fermi level in the static crystal's bands, which is crude at 10²¹ per cm³. Phonon drag and polarons are left out, and whether the crystal can be so doped or so heated isn't calculated.", "The remaining notes are on the crystal's structure and ground state.", "The gap in r²SCAN is typically 20 to 30% too narrow, by our tests."], "caution": "Some of these results are doubtful; see the notes after them.", "values": {"net_doping_per_cm3": [1e+18, 1e+19, 1e+20, 1e+21], "seebeck_coefficient_microvolt_per_K": {"300 K": [-404, -213, -69, null], "600 K": [-495, -299, -125, null], "900 K": [-548, -351, -167, null]}, "seebeck_coefficient_with_scattering_by_density_of_states_microvolt_per_K": {"300 K": [-355, -170, -45, null], "600 K": [-446, -252, -88, null], "900 K": [-498, -302, -124, null]}, "conductivity_over_relaxation_time_1e18_per_ohm_m_s": {"300 K": [0.055, 0.55, 5.3, null], "600 K": [0.054, 0.54, 5.2, null], "900 K": [0.053, 0.52, 5.1, null]}, "fermi_level_above_the_conduction_band_bottom_eV": {"300 K": [-0.06, 0.01, 0.15, null], "600 K": [-0.17, -0.04, 0.13, null], "900 K": [-0.3, -0.12, 0.11, null]}, "conductivity_mass_in_electron_masses": {"300 K": [0.51, 0.51, 0.53, null], "600 K": [0.52, 0.52, 0.54, null], "900 K": [0.54, 0.54, 0.55, null]}, "seebeck_mass_in_electron_masses": {"300 K": [0.5, 0.5, 0.51, null], "600 K": [0.5, 0.51, 0.51, null], "900 K": [0.51, 0.51, 0.51, null]}, "highest_power_factor_over_relaxation_time_1e10_W_per_m_K2_s": {"300 K": 2.9, "600 K": 8.2, "900 K": 15}, "doping_at_that_power_factor_per_cm3": {"300 K": 3e+19, "600 K": 9e+19, "900 K": 2e+20}, "seebeck_coefficient_at_that_power_factor_microvolt_per_K": {"300 K": -131, "600 K": -135, "900 K": -138}, "gap_of_these_bands_eV": 6.16}, "structure": {"cell": {"a": 10.169}, "sites": [["Cs", "4a", 0, 0, 0], ["Mg", "4c", 0.25, 0.25, 0.25], ["H", "48h", 0.1938, 0.1938, 0.5102], ["As", "4b", 0.5, 0.5, 0.5], ["O", "16e", 0.5961, 0.5961, 0.5961], ["O", "24g", 0.0462, 0.25, 0.25]], "relaxed_in": "r²SCAN", "starting_structure": "a measured one from the Crystallography Open Database"}, "ground_state": {"method": "r²SCAN", "program": "dft", "energy_above_hull_meV_per_atom": 0, "magnetic_order": "none"}, "notes_on_the_results": {"notes": ["The bands are r²SCAN's, corrected by a fit to HSE06's own levels at 29 k-points. Near the edges the fit misses a point that is left out of it by about 2 meV, on average.", "The bands have a gap of 6.16 eV, against a gap of 4.98 eV in r²SCAN with spin–orbit coupling.", "Within 0.3 eV of their bottom, the conduction bands have minima at Γ (one valley).", "A null Seebeck coefficient at one doping is where the Fermi level would lie over 0.5 eV beyond the gap, which wasn't calculated."]}, "run_times": {"this_property": ["r²SCAN+SOC single point with band energies, 4 runs (25 atoms, 4×4×4 k-mesh): from 9 s (bands at 3 k-points) to 21 s (bands at 42 k-points) on 16 vCPUs (AMD EPYC), summing to 57 s.", "Gaussian-process model of a hybrid's correction to the bands, 3 runs: 1 to 2 s each on 4 vCPUs, summing to 4 s.", "HSE06+SOC single point with band energies, 2 runs (25 atoms, 16 k-points, light settings): 82 s (bands at 8 k-points) and 2.4 min (bands at 18 k-points) on 16 vCPUs (AMD EPYC).", "BoltzTraP2, band interpolation and Boltzmann transport (25 atoms, 24 bands, 28 irreducible k-points): 10 s on 4 vCPUs (AMD EPYC).", "BoltzTraP2, band interpolation and search for valleys (25 atoms, 24 bands, 28 irreducible k-points): 3 s on 4 vCPUs (AMD EPYC).", "Together these used 77 vCPU-minutes."]}}